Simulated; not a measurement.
{"formula": "Sc3AsP2", "space_group": "P-3m1", "property": "relaxed structure and formation energy", "method": {"name": "r²SCAN", "program": "dft", "known_error": "On compounds other than oxides and halides in our tests, it missed measured formation enthalpies by 0.06 eV per atom and volumes by 1.6% on average. Its competing phases and elements may have used one too. Put on one zero, their energies agreed within 0.13 meV per atom in nine of ten, but about one magnetic run in fifty ended in another state."}, "notes": ["A learned potential took the relaxation's first steps, and DFT finished it. No distortion of lower symmetry was looked for, except any that an order of spins or orbitals brings, so the crystal may be unstable against one.", "The hull is built from a list of measured and predicted phases of these elements, in the same method. Most of those were relaxed by a learned potential and then loosely by DFT, which in a few left the potential's cell as it was.", "In our tests the cohesive energies of 22 transition metals missed by 0.4 eV per atom on average, and a compound carries its elements' errors in proportion.", "The states at the Fermi level are averaged over about 0.1 eV.", "A label such as Sc1 counts that element's sites, in the structure's order.", "The formation energy is relative to hcp Sc (ferromagnetic in r²SCAN, unlike the real metal; the moments lower that metal by about 40 meV per Sc atom), black As (not its usual form) and black P (measured enthalpies usually start from red P or else from white P, which lies higher).", "Our list of phases has no other structure of this formula, so none was compared."], "structure": {"cell": {"a": 3.796, "c": 9.306}, "sites": [["Sc", "1a", 0, 0, 0], ["Sc", "2d", "1/3", "2/3", 0.3268], ["As", "1b", 0, 0, 0.5], ["P", "2d", "1/3", "2/3", 0.836]], "relaxed_in": "r²SCAN", "before_relaxation": {"source": "a calculated one from the Open Quantum Materials Database", "space_group": "P-3m1", "cell": {"a": 3.797, "c": 9.308}, "sites": [["Sc", "1a", 0, 0, 0], ["Sc", "2d", "1/3", "2/3", 0.3254], ["As", "1b", 0, 0, 0.5], ["P", "2d", "1/3", "2/3", 0.8362]]}}, "values": {"formation_energy_eV_per_atom": -1.657, "energy_above_hull_meV_per_atom": 3, "cohesive_energy_eV_per_atom": 5.28, "band_gap_eV": 0.0, "states_at_fermi_level_per_eV_per_atom": 0.11, "unenhanced_sommerfeld_coefficient_mJ_per_K2_per_mol_of_atoms": 0.26, "density_g_per_cm3": 3.89, "volume_Å3_per_atom": 19.36, "magnetic_order": "none", "dimensions_of_bonding": 3, "is_polar": false, "nearest_neighbours_Å": {"Sc–P": 2.66, "Sc–As": 2.72}, "neighbours": {"Sc1": "6 P at 2.67 Å [ScP₆ octahedron]", "Sc2": "3 P at 2.66 Å and 3 As at 2.72 Å [ScP₃As₃ octahedron]", "As": "6 Sc at 2.72 Å", "P": "6 Sc (3 at 2.66 and 3 at 2.67 Å)"}, "shortest_distances_of_other_pairs_Å": {"Sc–Sc": 3.75}, "lowest_mixture_of_other_formulas": [{"formula": "ScP", "space_group": "Fm-3m", "share_of_atoms": 0.667, "formation_energy_eV_per_atom": -1.693, "structure_is_from": "the Materials Project"}, {"formula": "ScAs", "space_group": "Fm-3m", "share_of_atoms": 0.333, "formation_energy_eV_per_atom": -1.593, "structure_is_from": "the Materials Project"}], "energy_above_that_mixture_meV_per_atom": 3}, "notes_on_the_results": {"notes": ["Through its 6 P, Sc1 shares edges with 12 Sc, and corners with 6 Sc (Sc–P–Sc 180°). Through its 3 As and 3 P, Sc2 shares edges with 12 Sc, and corners with 6 Sc (Sc–P/As–Sc 180°).", "The relaxed crystal is itself among the listed phases, one from OQMD.", "No lower state came from starting with parallel spins.", "Its electrons could fill whole bands, but these overlap the next by at least 1.19 eV."]}, "run_times": {"relaxation_and_ground_state": ["The learned potential PET-MAD, first guess at the structure, which DFT may not use (6 atoms): 14 s on 4 vCPUs (AMD EPYC).", "r²SCAN single point, 5 runs (6 atoms): from 6 s (72 k-points, spin-polarised) to 8 s (882 k-points) on 4 vCPUs (AMD EPYC), summing to 33 s.", "r²SCAN relaxation (6 atoms, 400 k-points, 5 steps): 7 s on 4 vCPUs (AMD EPYC).", "r²SCAN relaxation (6 atoms, 882 k-points, 3 steps): 7 s on 16 vCPUs (AMD EPYC).", "r²SCAN single point with band energies (6 atoms, 540 k-points, bands at 235 k-points): 14 s on 4 vCPUs (AMD EPYC).", "Together these used 6.4 vCPU-minutes."]}}